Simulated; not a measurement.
{"formula": "LiSi2BO6", "space_group": "Ibam", "property": "electric field gradients and quadrupole couplings", "method": {"name": "r²SCAN", "program": "dft", "known_error": "In our tests on 74 crystals, 83 quadrupole couplings of various elements lay typically 10% from the measured ones, and within 25% four times in five, though small ones can be far off."}, "notes": ["The gradients are for atoms at rest. Vzz is the tensor's principal value of largest size. A coupling is the size of eQVzz/h, for the isotope's tabulated quadrupole moment Q (Stone, IAEA, INDC(NDS)-0833, 2021). A site's number counts its element's sites in the structure's order.", "The remaining notes are on the crystal's structure and ground state.", "The gap in r²SCAN is typically 20 to 30% too narrow, by our tests."], "caution": "Some of these results are doubtful; see the notes after them.", "structure": {"cell": {"a": 5.05, "b": 10.49, "c": 8.563}, "sites": [["Li", "4a", 0, 0, 0.25], ["Si", "8j", 0.2025, 0.3372, 0], ["B", "4b", 0.5, 0, 0.25], ["O", "8j", -0.0018, 0.7821, 0], ["O", "16k", 0.1815, 0.4226, 0.1559]], "relaxed_in": "r²SCAN", "starting_structure": "a calculated one from the Alexandria database"}, "values": {"sites": {"Li": {"Vzz_1e21_V_per_m2": -0.168, "asymmetry": 0.25, "isotope": "7Li", "quadrupole_coupling_size_MHz": 0.163, "highest_NQR_line_MHz": 0.082}, "Si": {"Vzz_1e21_V_per_m2": 1.02, "asymmetry": 0.32}, "B": {"Vzz_1e21_V_per_m2": 0.132, "asymmetry": 0.95, "Vzz_axis": "along a", "isotope": "11B", "quadrupole_coupling_size_MHz": 0.13, "highest_NQR_line_MHz": 0.074}, "O1": {"Vzz_1e21_V_per_m2": 9.01, "asymmetry": 0.24, "isotope": "17O", "quadrupole_coupling_size_MHz": 5.58, "highest_NQR_line_MHz": 1.65}, "O2": {"Vzz_1e21_V_per_m2": 9.6, "asymmetry": 0.35, "isotope": "17O", "quadrupole_coupling_size_MHz": 5.94, "highest_NQR_line_MHz": 1.74}}}, "ground_state": {"method": "r²SCAN", "program": "dft", "energy_above_hull_meV_per_atom": 13, "magnetic_order": "none"}, "notes_on_the_results": {"notes": ["By Löwdin's projections, B's p orbital along the axis of Vzz holds 0.59 electrons, and the two across it 0.58 each on average. These counts move charge from anions to cations, so they compare only between sites with like neighbours, and to about 0.03 electron. In our tests an imbalance of under 0.2 electron followed the gradient poorly.", "Where the asymmetry is near 1, Vzz's sign and axis say little.", "The remaining notes are on the crystal's structure and ground state.", "Another structure of this formula, a measured one (COD 1511474) in space group P2_1, lies 12 meV per atom below the crystal."]}, "run_times": {"this_property": ["r²SCAN single point with electric field gradients (20 atoms, 192 k-points): 18 s on 4 vCPUs (Intel Xeon).", "r²SCAN single point (20 atoms, 192 k-points): 35 s on 4 vCPUs (Intel Xeon).", "Together these used 3.5 vCPU-minutes."]}}